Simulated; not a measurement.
{"formula": "K2SiAs2", "space_group": "Ibam", "property": "infrared spectrum", "method": {"name": "r²SCAN+rVV10, from the harmonic vibrations at Γ and the Born charges, with the response to a field in r²SCAN", "program": "dft", "known_error": "In our tests of r²SCAN on 200 measured infrared and Raman lines of 41 crystals, half of the frequencies were within 1.6% and nine in ten within 7%, soft ones worst, but no intensity was compared with a measurement."}, "notes": ["By symmetry, the optical modes are 4Ag + 5B1g + 3B2g + 3B3g, seen in Raman spectra alone; 2B1u + 4B2u + 4B3u, seen in infrared spectra alone; and 2Au, seen in neither.", "Only a few kinds of bond are examined in naming a mode's motion, so it may also stretch others.", "The lines are at their harmonic, transverse frequencies. Stability away from Γ wasn't calculated. Intensities are areas, averaged over directions and for a mole of the formula as it's written. A relative one has the largest as 100, and is null where symmetry forbids the line. Brackets give the direction of the field that is absorbed. Only the main shares of the kinetic energy are given.", "The remaining notes are on the crystal's structure and ground state.", "The gap in r²SCAN+rVV10 is typically 20 to 30% too narrow, by our tests."], "values": {"infrared_active_lines": 10, "strongest_line_cm-1": 344, "its_intensity_km_per_mol": 815, "total_intensity_km_per_mol": 1200, "highest_polar_longitudinal_frequency_cm-1": 407, "lines": [{"frequency_cm-1": 68, "symmetry": "B1g", "relative_intensity": null, "raman_active": true, "kinetic_energy": "As 94%"}, {"frequency_cm-1": 73, "symmetry": "Ag", "relative_intensity": null, "raman_active": true, "kinetic_energy": "As 78%, K 22%"}, {"frequency_cm-1": 81, "symmetry": "B3g", "relative_intensity": null, "raman_active": true, "kinetic_energy": "K 98%"}, {"frequency_cm-1": 89, "symmetry": "B2u (∥ b)", "relative_intensity": 0, "raman_active": false, "kinetic_energy": "As 59%, K 40%"}, {"frequency_cm-1": 90, "symmetry": "B3u (∥ a)", "relative_intensity": 2, "raman_active": false, "kinetic_energy": "K 88%"}, {"frequency_cm-1": 90, "symmetry": "B1u (∥ c)", "relative_intensity": 11, "raman_active": false, "kinetic_energy": "K 69%, As 25%"}, {"frequency_cm-1": 101, "symmetry": "B1g", "relative_intensity": null, "raman_active": true, "kinetic_energy": "K 94%"}, {"frequency_cm-1": 102, "symmetry": "Au", "relative_intensity": null, "raman_active": false, "kinetic_energy": "K 98%"}, {"frequency_cm-1": 110, "symmetry": "B2g", "relative_intensity": null, "raman_active": true, "kinetic_energy": "K 99%"}, {"frequency_cm-1": 112, "symmetry": "B2u (∥ b)", "relative_intensity": 4, "raman_active": false, "kinetic_energy": "K 47%, As 46%"}, {"frequency_cm-1": 116, "symmetry": "B3u (∥ a)", "relative_intensity": 3, "raman_active": false, "kinetic_energy": "As 78%, K 20%"}, {"frequency_cm-1": 118, "symmetry": "Ag", "relative_intensity": null, "raman_active": true, "kinetic_energy": "K 84%, As 16%"}, {"frequency_cm-1": 126, "symmetry": "B1g", "relative_intensity": null, "raman_active": true, "kinetic_energy": "K 96%"}, {"frequency_cm-1": 132, "symmetry": "B3g", "relative_intensity": null, "raman_active": true, "kinetic_energy": "As 84%"}, {"frequency_cm-1": 134, "symmetry": "B2g", "relative_intensity": null, "raman_active": true, "kinetic_energy": "As 83%, Si 17%"}, {"frequency_cm-1": 140, "symmetry": "Ag", "relative_intensity": null, "raman_active": true, "kinetic_energy": "K 92%"}, {"frequency_cm-1": 143, "symmetry": "B3u (∥ a)", "relative_intensity": 9, "raman_active": false, "kinetic_energy": "K 61%, As 35%"}, {"frequency_cm-1": 150, "symmetry": "B2u (∥ b)", "relative_intensity": 8, "raman_active": false, "kinetic_energy": "K 81%, As 18%"}, {"frequency_cm-1": 192, "symmetry": "B1g", "relative_intensity": null, "raman_active": true, "kinetic_energy": "As 88%"}, {"frequency_cm-1": 193, "symmetry": "Au", "relative_intensity": null, "raman_active": false, "kinetic_energy": "As 98%"}, {"frequency_cm-1": 224, "symmetry": "Ag", "relative_intensity": null, "raman_active": true, "kinetic_energy": "As 98%"}, {"frequency_cm-1": 323, "symmetry": "B2g", "relative_intensity": null, "raman_active": true, "kinetic_energy": "Si 82%, As 17%", "motion": "stretches Si–As"}, {"frequency_cm-1": 325, "symmetry": "B3g", "relative_intensity": null, "raman_active": true, "kinetic_energy": "Si 85%", "motion": "stretches Si–As"}, {"frequency_cm-1": 344, "symmetry": "B1u (∥ c)", "relative_intensity": 100, "raman_active": false, "kinetic_energy": "Si 84%, As 16%", "motion": "stretches Si–As"}, {"frequency_cm-1": 380, "symmetry": "B3u (∥ a)", "relative_intensity": 3, "raman_active": false, "kinetic_energy": "Si 80%, As 19%", "motion": "stretches Si–As"}, {"frequency_cm-1": 402, "symmetry": "B2u (∥ b)", "relative_intensity": 6, "raman_active": false, "kinetic_energy": "Si 81%, As 18%", "motion": "stretches Si–As"}, {"frequency_cm-1": 420, "symmetry": "B1g", "relative_intensity": null, "raman_active": true, "kinetic_energy": "Si 91%", "motion": "stretches Si–As"}]}, "structure": {"cell": {"a": 6.932, "b": 13.216, "c": 6.323}, "sites": [["K", "8j", 0.1629, 0.3563, 0], ["Si", "4a", 0, 0, 0.25], ["As", "8j", 0.1688, 0.101, 0]], "relaxed_in": "r²SCAN+rVV10", "starting_structure": "a calculated one from the Materials Project"}, "ground_state": {"method": "r²SCAN+rVV10", "program": "dft", "energy_above_hull_meV_per_atom": 0, "magnetic_order": "none"}, "notes_on_the_results": {"notes": ["The Born charges, as means over directions and each element's atoms, are 1.15 for K, 1.78 for Si and −2.04 for As. A line's dipole needn't follow from the mean Born charges, since their principal values run from 0.51 to 4.07 for Si and from −3.20 to −0.99 for As."]}, "run_times": {"this_property": ["r²SCAN+rVV10 finite-difference Γ-point phonons with their ground state (10 atoms, 48 k-points): 41 s on 16 vCPUs (AMD EPYC).", "r²SCAN DFPT permittivity and Born charges with their ground state (10 atoms, 48 k-points, further k-points of its own for the field's response): 61 s on 4 vCPUs (Intel Xeon 6975P-C).", "Together these used 15 vCPU-minutes."]}}